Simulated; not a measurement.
{"formula": "KBaInAs2", "space_group": "C2/m", "property": "Bader charges", "method": {"name": "r²SCAN+rVV10, with Bader's analysis of the density", "program": "our DFT code", "known_error": "In our tests on over 100 crystals, our DFT code's and VASP's mean charges of an element differed by 0.01 e in the median, and by about 0.3 e at most, in perchlorates, where our DFT code's match a calculation with all the electrons."}, "notes": ["A Bader charge is not an oxidation state: in a salt it's usually smaller, and in an alloy it also counts how the atoms share the space.", "Our own script averages the atoms' charges, and gives any maximum of the density on a bond between two like atoms of a non-metal or metalloid to those atoms."], "caution": "The crystal's structure or ground state is in some doubt; see the notes after the results.", "structure": {"cell": {"a": 17.326, "b": 4.551, "c": 9.447, "beta": 115.91}, "sites": [["K", "4i", 0.0806, 0, 0.4222], ["Ba", "4i", 0.2346, 0, 0.1879], ["In", "4i", 0.439, 0, 0.1028], ["As", "4i", 0.1245, 0, 0.8106], ["As", "4i", 0.3904, 0, 0.7882]], "relaxed_in": "r²SCAN+rVV10", "starting_structure": "a calculated one from the Alexandria database"}, "values": {"mean_charges_e": {"K": 0.75, "Ba": 1.3, "In": 0.66, "As": -1.35}, "mean_basin_volumes_Å3": {"K": 24.4, "Ba": 31.4, "In": 25.1, "As": 42.7}}, "ground_state": {"method": "r²SCAN+rVV10", "program": "our DFT code", "energy_above_hull_meV_per_atom": 52, "magnetic_order": "none"}, "repeats": [{"of": "Bader's analysis", "report": ["The program critic2 divided VASP's r²SCAN+rVV10 density of our DFT code's structure among the atoms by Bader's method.", "Bader charges, in e, as each element's mean: K +0.74, Ba +1.29, In +0.65 and As −1.34."]}], "notes_on_the_results": {"notes": ["The remaining notes are on the crystal's structure and ground state.", "The crystal's relaxation moved far from the starting structure.", "In r²SCAN+rVV10, a gap as narrow as this crystal's is often half the real one, or less."]}, "run_times": {"this_property": ["Our DFT code, r²SCAN+rVV10 single point with Bader charges (10 atoms, 120 k-points): 20 s on 16 vCPUs (Intel Xeon)."]}}